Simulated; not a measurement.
{"formula": "BaHg2O2Cl2", "space_group": "P4/mbm", "property": "electronic permittivity and Born charges", "method": {"name": "HSE06 perturbation theory, with the ions held, on the structure from r²SCAN", "program": "dft", "known_error": "In our tests of HSE06 on 19 crystals without moments, the electronic permittivity was typically 2% from the measured one, and at worst 35% too low."}, "notes": ["The indices and the reflectance, at normal incidence, hold well below the gap and above the vibrations, and the polarisability is by Clausius and Mossotti's relation. A single permittivity is a mean over directions, and the single index and the reflectance follow from the mean electronic permittivity. The principal indices are listed lowest first, and the birefringence is their spread.", "Tensors have x along a and y in the plane of a and b, and a Born tensor is that of the atom at its site's listed position, with a row for each direction of the field. An element's sites are numbered in the structure's order.", "The structure's stability wasn't tested in HSE06.", "The values leave out spin–orbit coupling.", "The remaining notes are on the crystal's structure and ground state.", "The gap in r²SCAN is typically 20 to 30% too narrow, by our tests."], "caution": "Some of these results are doubtful; see the notes after them.", "structure": {"cell": {"a": 11.906, "c": 4.343}, "sites": [["Ba", "4g", 0.1361, 0.6361, 0], ["Hg", "8j", 0.078, 0.1727, 0.5], ["O", "8j", 0.086, 0.7714, 0.5], ["Cl", "2a", 0, 0, 0], ["Cl", "2c", 0, 0.5, 0.5], ["Cl", "4g", 0.329, 0.829, 0]], "relaxed_in": "r²SCAN", "starting_structure": "a calculated one from the Materials Project"}, "values": {"electronic_permittivity": 3.83, "refractive_index": 1.96, "principal_refractive_indices": [1.919, 1.977, 1.977], "birefringence": 0.057, "reflectance_below_the_gap": 0.105, "electronic_polarisability_Å3_per_formula_unit": 17.8, "electronic_permittivity_tensor": [[3.91, 0, 0], [0, 3.91, 0], [0, 0, 3.68]], "born_charges_e": [{"site": "Ba", "mean": 2.84, "tensor": [[2.7, -0.23, 0], [-0.23, 2.7, 0], [0, 0, 3.1]]}, {"site": "Hg", "mean": 2.01, "tensor": [[2.45, -0.08, 0], [-0.29, 1.92, 0], [0, 0, 1.65]]}, {"site": "O", "mean": -1.85, "tensor": [[-2.19, -0.04, 0], [0.09, -1.91, 0], [0, 0, -1.44]]}, {"site": "Cl1", "mean": -1.56, "tensor": [[-1.26, -0.06, 0], [0.06, -1.26, 0], [0, 0, -2.16]]}, {"site": "Cl2", "mean": -1.41, "tensor": [[-1.32, -0.34, 0], [-0.34, -1.32, 0], [0, 0, -1.59]]}, {"site": "Cl3", "mean": -1.68, "tensor": [[-1.68, 0.4, 0], [0.4, -1.68, 0], [0, 0, -1.66]]}]}, "ground_state": {"method": "r²SCAN", "program": "dft", "energy_above_hull_meV_per_atom": 0, "magnetic_order": "none"}, "notes_on_the_results": {"notes": ["Those differ slightly, which adds to the error of any difference between the runs, and can by itself fail a check.", "The field's k-mesh was a little too coarse. So HSE06's response is corrected by two thirds of the change that r²SCAN shows from that mesh to a converged one, since HSE06's electronic permittivity changed by about that share in our tests. Uncorrected, the mean electronic permittivity is 3.80."]}, "run_times": {"this_property": ["HSE06 single point (28 atoms, 8 k-points): 36 s on 16 vCPUs (Intel Xeon).", "HSE06 DFPT permittivity and Born charges with their ground state (28 atoms, 8 k-points): 14 min on 32 vCPUs (Intel Xeon).", "r²SCAN DFPT permittivity and Born charges with their ground state (28 atoms, 8 k-points): 66 s on 16 vCPUs (AMD EPYC).", "r²SCAN DFPT permittivity and Born charges with their ground state (28 atoms, 24 k-points, further k-points of its own for the field's response): 44 s on 16 vCPUs (AMD EPYC).", "Together these used 8.3 vCPU-hours."]}}